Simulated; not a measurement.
{"formula": "Co3RhAl4", "space_group": "P4/mmm", "property": "magnetocrystalline anisotropy and orbital moments", "method": {"name": "r²SCAN with spin–orbit coupling, in the projected form, by second variation, summed by tetrahedra", "program": "dft", "known_error": "On 20 ferromagnetic metals in our tests, given their measured structures and orders, it had the measured easy direction for 16 and the anisotropy constant within a factor of two for 10, but another order can reverse its sign. r²SCAN has no unique form for spins that can tilt. On 60 random magnets with small cells, in the DFT code but with smearing, older PAW data and coarser k-meshes, the spin–orbit part in its multicollinear form, which we trust less, differed from the projected form's by a median of 21%, and had the other sign for 6. In the projected form, second variation came within 10% of self-consistent runs for 56 of the 58 of those that had both."}, "notes": ["The anisotropy is for 0 K, and includes the dipolar energy. We haven't tested the orbital moments against measurements.", "The remaining notes are on the crystal's structure and ground state.", "r²SCAN puts the magnetic metals Cr, Fe and Co too low in energy beside many of their compounds, so one that has been made can seem unstable, most of all where that element is among its competing phases.", "r²SCAN can give a metal moments that are too large, or that the real one lacks, and can choose the wrong order."], "structure": {"cell": {"a": 2.887, "c": 11.376}, "sites": [["Co", "1a", 0, 0, 0], ["Co", "2g", 0, 0, 0.2441], ["Rh", "1b", 0, 0, 0.5], ["Al", "2h", 0.5, 0.5, 0.1219], ["Al", "2h", 0.5, 0.5, 0.3645]], "relaxed_in": "r²SCAN", "starting_structure": "a calculated one from the Alexandria database"}, "values": {"anisotropy_constant_MJ_per_m3": -0.067, "anisotropy_energy_meV_per_magnetic_atom": -0.013, "easy_plane_at_right_angles_to": "c", "direction_is_clear_of_the_k_point_error": true, "orbital_moments_μB": {"spins along c": {"Co1": 0.02, "Co2": 0.017, "Rh": 0.004}, "spins along a": {"Co1": 0.025, "Co2": 0.018, "Rh": 0.007}}}, "ground_state": {"method": "r²SCAN", "program": "dft", "energy_above_hull_meV_per_atom": 7, "magnetic_order": "ferrimagnetic", "kind_of_order_is_decided_in_this_method": false}, "notes_on_the_results": {"notes": ["In the calculated order, spins are opposed in all of the Co1–Co2 pairs at 2.78 Å and in none of the Co1–Co1 pairs at 2.89 Å. An element's sites are numbered as they come in the structure. The real crystal's pattern can be another.", "Spin–orbit coupling is added to the collinear state by second variation. In r²SCAN the spin moments within atomic spheres are Co1 −0.67, Co2 0.61, Rh −0.09 μB.", "The spins lie in the plane at right angles to c. Along c they cost 0.0132 meV per magnetic atom more, so K = −0.067 MJ/m³, to within about 0.013 from the k-points and how they are summed.", "In meV per magnetic atom, the energy along a less that along c is made of −0.0092 from spin–orbit coupling in second variation with smearing, −0.0004 from removing the smearing and −0.0035 from the dipolar fields between the atoms (without a sample's shape). Half the change in each element's spin–orbit energy is Co −0.0087, Rh −0.0014, Al +0.0008. That splits what two elements cause together equally between them, and would add up to the first part if second order were exact.", "Orbital moments are means over a site's atoms, projected on orthogonalised (Löwdin) atomic orbitals, in second variation, and positive where parallel to the atom's spin.", "The dipolar part is summed over the spin density of the run without spin–orbit coupling. It leaves out each atom's field on itself, taking an atom to be all the points that lie nearest to it. With touching spheres as the atoms, it would be −0.0031 meV per magnetic atom, in place of −0.0035.", "In its projected form, r²SCAN sees the spin density only along the direction that is being tested, so a tilt of the spins away from that direction has no exchange field.", "The finest k-mesh has 3,200 points. The directions' energies are summed on it by tetrahedra, which have no smearing but converge more slowly with the k-mesh. The density, the spin and orbital moments and the elements' shares have a Gaussian smearing of 0.1 eV. The PAW data and the cutoff, of 561 eV, are the defaults of the DFT code."]}, "run_times": {"this_property": ["r²SCAN single point (8 atoms, 400 k-points, spin-polarised): 12 s on 4 vCPUs (Intel Xeon).", "NumPy and SciPy, dipolar sum over the spin density: 3 s on 4 vCPUs (Intel Xeon).", "r²SCAN single point with force-theorem magnetic anisotropy, continued from the converged state (8 atoms, 400 k-points, 3,200-point k-mesh for the non-self-consistent bands, spin-polarised): 1.7 min on 4 vCPUs (Intel Xeon).", "Together these used 7.8 vCPU-minutes."]}}